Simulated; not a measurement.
{"formula": "AgPdAuO4", "space_group": "Imma", "property": "Mössbauer parameters", "of": {"nucleus": "197Au"}, "method": {"name": "r²SCAN", "program": "dft", "known_error": "Those of linear gold(I) were 11 to 38% too small, and those of square-planar gold(III) up to 1.9 mm/s off, most of all where the measured one is near zero."}, "notes": ["Spin–orbit coupling is left out, which can move the gradients at and beside Au. In our tests it moved some heavy elements' by next to nothing, and Bi's in Bi₂Se₃ by over half.", "Where the asymmetry is near 1, the signs and Vzz's axis say little.", "The remaining notes are on the crystal's structure and ground state.", "r²SCAN puts Cu's and Ag's filled d levels too high, so such a compound's gap is typically 0.8 to 1.5 eV too narrow, and can close."], "structure": {"cell": {"a": 5.939, "b": 6.083, "c": 10.34}, "sites": [["Ag", "4e", 0, 0.25, 0.6511], ["Pd", "4a", 0, 0, 0], ["Au", "4c", 0.25, 0.25, 0.25], ["O", "8h", 0, 0.0372, 0.1953], ["O", "8i", 0.2188, 0.25, 0.9858]], "relaxed_in": "r²SCAN", "starting_structure": "a calculated one from the Alexandria database"}, "values": {"sites": {"Au": {"isomer_shift_mm_per_s": null, "quadrupole_splitting_mm_per_s": 2.08, "Vzz_1e21_V_per_m2": 17.2, "asymmetry": 0.93, "Vzz_axis": "along b"}}}, "ground_state": {"method": "r²SCAN", "program": "dft", "energy_above_hull_meV_per_atom": 100, "magnetic_order": "none"}, "notes_on_the_results": {"notes": ["The parameters are for atoms at rest. Velocities are for the γ ray of 77.3 keV. The splitting has the sign of eQVzz, for the ground level's tabulated quadrupole moment Q of +547 mb (Stone, IAEA, INDC(NDS)-0833, 2021).", "At Au the isomer shift comes out as −0.09 mm/s.", "By Löwdin's projections in the DFT code, Au's d orbitals hold 9.06 electrons, and dxy + dx²−y² − (dxz + dyz)/2 − dz² is +0.30, with z along the axis of Vzz. These counts move charge from anions to cations, so they compare only between sites with like neighbours, and to about 0.03 electron. A positive imbalance makes Vzz more positive, but uneven p orbitals, which aren't counted, often outweigh it.", "The isomer shift is against a source in Pt, from the density at the nucleus by a straight line that is fitted to the measured shifts of 12 sites. It misses those by nearly a fifth of their range, so the shift isn't given as a value."]}, "run_times": {"this_property": ["r²SCAN single point with electric field gradients (14 atoms, 200 k-points): 37 s on 4 vCPUs (Intel Xeon).", "r²SCAN single point (14 atoms, 200 k-points): 27 s on 4 vCPUs (AMD EPYC).", "Together these used 4.3 vCPU-minutes."]}}